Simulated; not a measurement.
{"step": "CH3NCH* → CH3N* + CH*", "face": "NiAl(110)", "about": "Part of a network of reactions for the thermal atomic layer deposition of NiAl on itself. The slab was cut from the crystal at rev-vdW-DF2's lattice (a = 2.881 Å), and is 6.2 Å thick, with its lowest 50% of atoms held and Al and Ni outermost. In rev-vdW-DF2 it had the lowest surface energy of 8 endings of 5 low-index faces that aren't polar, each in its smallest cell, at chemical potentials midway between those of the film's equilibria with its two neighbouring solids. In rev-vdW-DF2's tests of this slab with Cl, CO and an adatom, a finer k-mesh than the energies' moved an energy of adsorption by up to 0.02 eV (1.2%), a wider cell (where the site was the same) by 0.01 eV (1.1%), and more held layers by 0.04 eV (2.9%), where the percentages are of those energies' mean size.", "method": "Plane-wave PAW DFT in our DFT code. rev-vdW-DF2 made the structures and vibrations, from starts that learned potentials proposed, and r²SCAN+rVV10, optB88-vdW and RPBE are single points on those structures. optB88-vdW is close kin to rev-vdW-DF2, so their agreement shows little, and RPBE has no dispersion, so it binds large fragments too weakly. A star marks what is adsorbed. Each fragment is alone in its cell on a clean face, where a film that grows is crowded and rough. Energies are electronic, with no zero-point energy unless they say so. The slab is Al32Ni32, with its lowest 32 atoms held, in a cell of 0.94 nm² by 22.5 Å, with a dipole correction. Its k-mesh is 2×2 shifted for structures and 3×3 for energies, which are extrapolated from a Gaussian smearing of 0.2 eV. Each energy had a search for lower electronic states. rev-vdW-DF2's also tested for a magnet, and the other methods have spin only where it found one. Wavenumbers are with the slab held still, so by the reduced mass the stretch of a bond to one of its atoms is too low, by up to about half where that atom is much the lighter. Reactants and products are each at their lowest found, and apart, from runs that aren't among those timed here. Atoms count as bonded within 1.22 times the sum of their covalent radii plus 0.1 Å, and hollows of different stacking aren't told apart.", "search": "The learned potential PET-MAD began 18 scans and 40 guesses with the bonds half made, and refined the lowest, which it also tried at 24 other places. Another learned potential climbed from 32 copies of the lowest tops. DFT tried 1 of the lowest paths, and a lower one may exist. Moves between sites and conformers are taken to be faster than the step. One calculator jumped between all these structures, which is the likely cause of any warning on its trajectory's energy.", "known_errors": ["Against 15 barriers of small molecules on Ru, Rh, Ir and NiAl, derived from measurements (three are those of functionals that match molecular beams, one of them RPBE), the mean absolute error was 0.41 eV (46% of the mean size) in rev-vdW-DF2, 0.50 (55%) in r²SCAN+rVV10, 0.35 (39%) in optB88-vdW and 0.16 (18%) in RPBE. On average rev-vdW-DF2 put the 7 from the gas 0.56 eV (77%) too low, the 5 splittings on the surface 0.29 eV (31%) too low and the 3 recombinations 0.28 eV (22%) too high. In rev-vdW-DF2, 29 differences between them of over 0.2 eV (0.87 on average) were 58% off, and 86% had the right sign. So rev-vdW-DF2 missed our pass mark (0.2 eV and 25%, with differences under 50% off and 85% right in sign). RPBE met it. Trends between faces are barely tested. No measured case had a halogen, a precursor or a large ligand, or was on Mo or a silicide.", "A random 162 steps were searched again on PET-MAD alone, about three times as hard and from another seed. In rev-vdW-DF2 its top was over 0.1 eV lower (about 14% of a typical barrier) in 24, and that much higher in 11. Only 10 of the lower ones were converged saddles that lead to the products, and those were at most 0.5 eV lower.", "As a test of the program alone, VASP made r²SCAN+rVV10 single points on the same structures for 1099 steps of smaller fragments without spin. Its barriers differed from our DFT code's by a mean 0.004 eV (0.6% of their mean size), and by at most 0.03."], "outcome": "The top is a saddle that was converged on DFT's forces, with a negative curvature along its mode. DFT relaxations from its two sides gave the structures before and after it. Those could stop at 0.05 eV/Å, so either may be a shelf and no true minimum.", "top_above_the_reactants_eV": {"rev-vdW-DF2": 1.03, "r²SCAN+rVV10": 1.08, "optB88-vdW": 1.0, "RPBE": 1.08, "range": "0.08 eV, 8% of their mean size (0.08 eV without RPBE)"}, "reaction_energy_eV": {"rev-vdW-DF2": -0.16, "r²SCAN+rVV10": -0.17, "optB88-vdW": -0.26, "RPBE": -0.15, "range": "0.11 eV, 59% of their mean size (0.10 eV without RPBE)", "signs": "agree"}, "rates": {"about": "By transition-state theory, at kT/h over the highest in free energy of the top and the two sides, with no tunnelling, diffusion or count of equivalent paths. Where two fragments meet, a constant is per site, and is to be multiplied by both coverages. The adsorbate's atoms vibrate harmonically on a rigid slab, with imaginary modes and those under 50 cm⁻¹ raised to that, which understates the entropy of what is loosely bound.", "°C": [200, 300, 400], "forward": {"rev-vdW-DF2_zero_point_change_to_the_top_eV": -0.07, "rev-vdW-DF2_prefactor_over_the_top_at_300_°C_per_s": "9.2e+12", "log10_rate_constant_per_s": {"rev-vdW-DF2": [2.7, 4.5, 5.8], "r²SCAN+rVV10": [2.2, 4.1, 5.5], "optB88-vdW": [3.0, 4.8, 6.0], "RPBE": [2.1, 4.0, 5.4], "range": [0.9, 0.8, 0.6], "range_without_RPBE": [0.8, 0.7, 0.5]}}, "backward": {"rev-vdW-DF2_zero_point_change_to_the_top_eV": 0.0, "rev-vdW-DF2_prefactor_over_the_top_at_300_°C_per_s": "9.2e+12", "log10_rate_constant_per_s": {"rev-vdW-DF2": [0.3, 2.6, 4.1], "r²SCAN+rVV10": [-0.3, 2.0, 3.7], "optB88-vdW": [-0.5, 1.9, 3.6], "RPBE": [-0.2, 2.1, 3.8], "range": [0.8, 0.7, 0.5], "range_without_RPBE": [0.8, 0.7, 0.5]}}}, "in_rev-vdW-DF2": {"apart": {"CH3NCH*": "C to 1 Al and 2 Ni; N to 1 Al and 1 Ni", "CH3N*": "N to 2 Al and 1 Ni", "CH*": "C to 2 Al and 2 Ni"}, "along_the_path": {"before": {"eV_against_the_top_on_the_structures_mesh": -1.05, "parting_C1–N3_Å": 1.38, "bonded": "C to 1 Al and 2 Ni; N to 1 Al and 1 Ni"}, "top": {"eV_against_the_top_on_the_structures_mesh": 0.0, "parting_C1–N3_Å": 1.88, "bonded": "C to 2 Al and 2 Ni; N to 2 Al and 1 Ni"}, "after": {"eV_against_the_top_on_the_structures_mesh": -0.68, "parting_C1–N3_Å": 2.67, "bonded": "C to 2 Al and 2 Ni; N to 2 Al and 1 Ni"}}, "at_the_top": {"bonds_to_the_slab_Å": {"C1–Ni(s)": [1.92, 1.94], "C1–Al(s)": [2.2, 2.38], "N3–Al(s)": [1.92, 2.1], "N3–Ni(s)": [1.98]}, "own_bonds_Å": {"C1–H2": 1.1, "N3–C4": 1.47, "C4–H5": 1.1, "C4–H6": 1.1, "C4–H7": 1.1}, "bader_charge_e": -1.82, "bader_charges_e": {"C1": -0.82, "H2": 0.05, "N3": -1.42, "C4": 0.32, "H5": 0.01, "H6": 0.02, "H7": 0.02}, "work_function_eV": {"clean": 4.89, "with_it": 4.28}, "d_band_centre_of_the_bonded_atoms_when_clean_eV": -1.53, "largest_move_of_a_slab_atom_Å": 0.41, "wavenumbers_cm-1": "455i 127 136 171 264 346 444 492 516 734 1008 1029 1096 1108 1387 1431 1437 2914 2977 2983 2998", "structure_Å": "C1 0.00 0.00 1.00; H2 0.19 0.02 2.08; N3 -1.86 -0.22 1.21; C4 -2.12 -0.39 2.65; H5 -1.64 0.41 3.23; H6 -1.74 -1.37 3.00; H7 -3.20 -0.35 2.83; Al(s) 1.62 -1.11 0.01; Al(s) -1.75 1.32 0.07; Ni(s) -0.85 -1.45 0.03; Ni(s) 0.77 1.38 -0.08; Al(s) -3.34 -1.07 -0.01"}}, "run_times": ["a search for a fragment's poses with the learned potential PET-MAD (71 atoms): 398 s on 16 vCPUs (AMD EPYC).", "a search for a step's saddles with the learned potential PET-MAD (71 atoms): 915 s on 16 vCPUs (AMD EPYC).", "rev-vdW-DF2 search for a saddle and its ends in our DFT code, with the learned potential PET-MAD choosing the steps (71 atoms): 305 s on 16 vCPUs (AMD EPYC).", "rev-vdW-DF2 relaxation of a slab in our DFT code (64 atoms): 23 s on 16 vCPUs (AMD EPYC).", "rev-vdW-DF2 single point on a slab in our DFT code, with a search for lower electronic states, 3 runs (64 to 71 atoms): 11 to 213 s each on 16 vCPUs (AMD EPYC).", "r²SCAN+rVV10 single point on a slab in our DFT code, with a search for lower electronic states, 2 runs (64 to 71 atoms): 71 to 96 s each on 16 vCPUs (AMD EPYC).", "optB88-vdW single point on a slab in our DFT code, with a search for lower electronic states, 2 runs (64 to 71 atoms): 18 to 31 s each on 16 vCPUs (AMD EPYC).", "RPBE single point on a slab in our DFT code, with a search for lower electronic states, 2 runs (64 to 71 atoms): 17 to 39 s each on 16 vCPUs (AMD EPYC).", "searches for saddles and their ends with a learned potential, and not DFT (71 atoms): 14 s on one shared H100.", "rev-vdW-DF2 force constants of an adsorbate by finite differences in our DFT code, 2 runs (71 atoms): 169 to 242 s each on 16 vCPUs (AMD EPYC)."]}